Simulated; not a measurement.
{"material": "amorphous Zn₅₈Ga₃₂Si₁₀ oxide", "family": "amorphous oxide semiconductors", "design": {"base": "Zn", "second": "Si", "second_percent": 10, "third": "Ga", "third_percent": 32, "fourth": null, "fourth_percent": 0}, "nominal_atomic_percent": {"Ga": 14.16, "O": 55.75, "Si": 4.42, "Zn": 25.66}, "method": "One cell of this glass, which learned potentials quenched from the melt and DFT then relaxed. One cell's values scatter about the glass's. Springs kept the hot anions from pairing. So fast a quench leaves more disorder than a real glass has, and the composition may really crystallise or unmix. VASP then calculated the cells in r²SCAN+rVV10 at one k-point, without spin. A cell counts as relaxed if no force is over 0.15 eV/Å. A learned potential proposes how the ions follow a strain or a field, and directions in which it slides are pinned. That can leave one cell's modulus a fifth too high. The moduli are Voigt's averages, an upper bound. Neighbours are counted within 1.32 times the cation's usual distance to its three nearest anions, and their means are over the cations. The mean bond length averages each kind of bond's median. The formation energy is from the elements' crystals and molecules, whose runs had their own cutoff and k-meshes, with no correction. The electrons' responses are plain r²SCAN's. ε∞ is from our DFT code, by perturbation theory on a 3×3×3 mesh, with the cells as VASP had relaxed them. The ions' part of κ is VASP's, with Born charges from a finite field at one k-point. The spectrum is VASP's, of independent electrons on a 3×3×3 mesh, with the empty bands raised by HSE06's shift. Tauc's line is fitted where α is 30,000 to 200,000 per cm, and no gap is given where it ends well below the cells' lowest transitions. The index is at 633 nm, from our DFT code's ε∞, with that spectrum's dispersion.", "check_against_measurements": {"summary": "Against measurements on dense films and bulk glasses of oxides and oxynitrides, this method's mean error, and its root-mean-square error in a change, were: density 1% low and 5% (45 cases); Young's modulus 18% low and 21% (29 cases); index 1% high and 3% (34 cases); dielectric constant κ 3% low and 37% (76 cases); Tauc gap 13% low and 23% (31 cases, and 1 with no value). Over amorphous materials of all sorts, they were 1% high and 2% for 50 bond lengths, and 1% high and 13% for 53 coordination numbers. No formation energy or thermal conductivity was compared. Those cases had ε∞ from VASP's finite field at one k-point, so the index and κ with our DFT code's ε∞ haven't been compared with measurements.", "properties": {"density": {"bar": "met", "least_change_taken_as_resolved": "12%"}, "Young's modulus": {"bar": "missed, with an error in a change of 21% (23% among films), against a bar of 11% and 64% for predicting no change", "least_change_taken_as_resolved": "26%"}, "refractive index": {"bar": "missed, with an error in a change of 4.1% among films, against a bar of 3.5% and 19% for predicting no change", "least_change_taken_as_resolved": "7%"}, "dielectric constant κ": {"bar": "missed, with an error in a change of 37% (45% among films), against a bar of 15% and 90% for predicting no change", "least_change_taken_as_resolved": "57%"}, "mean bond length": {"bar": "missed, with an error in a change of 2.7% among films, against a bar of 2% and 22% for predicting no change", "least_change_taken_as_resolved": "4%"}, "mean coordination number": {"bar": "missed, with an error in a change of 13% (15% among films), against a bar of 10% and 69% for predicting no change", "least_change_taken_as_resolved": "17%"}}}, "atoms_in_the_cell": {"Ga": 14, "O": 54, "Si": 4, "Zn": 25}, "density_g_per_cm3": 4.934, "youngs_modulus_gpa": 79.104, "mean_coordination": 4.209, "mean_bond_length_angstrom": 1.916, "formation_energy_ev_per_atom": -1.89, "static_dielectric_constant": 10.446, "refractive_index": 1.911, "bulk_modulus_gpa": 73.626, "shear_modulus_gpa": 29.942, "electronic_dielectric_constant": 3.532, "hse06_gap_between_levels_at_gamma_ev": 3.209, "failures": [], "structure_from_the_learned_potential": {"cubic_cell_side_angstrom": 10.725, "positions_angstrom": {"Ga": [[10.081, 0.125, 9.146], [1.3, 7.03, 5.691], [3.421, 6.615, 8.509], [2.635, 3.538, 9.825], [9.681, 10.57, 3.765], [4.745, 0.667, 3.536], [5.614, 4.102, 2.208], [5.793, 6.319, 5.904], [3.219, 0.724, 0.713], [3.975, 8.607, 4.931], [7.985, 3.95, 5.554], [5.423, 2.376, 10.089], [3.479, 5.876, 3.599], [4.54, 9.74, 7.614]], "O": [[8.819, 1.193, 2.727], [7.543, 7.885, 3.48], [10.017, 1.239, 10.671], [8.702, 9.952, 5.184], [9.627, 6.53, 9.246], [3.079, 8.651, 8.182], [3.371, 0.337, 6.971], [8.633, 9.678, 9.177], [1.984, 3.993, 0.8], [1.595, 1.319, 1.299], [4.046, 4.227, 3.103], [9.205, 3.791, 0.886], [0.106, 6.012, 2.044], [0.258, 10.703, 7.556], [6.967, 2.982, 2.812], [4.032, 9.7, 3.477], [4.754, 6.967, 4.422], [3.748, 4.69, 9.008], [3.436, 9.639, 0.413], [4.165, 1.584, 2.082], [6.76, 5.651, 2.201], [7.986, 2.153, 5.107], [0.845, 3.711, 9.143], [1.575, 6.131, 7.287], [10.54, 9.548, 2.568], [7.46, 6.973, 6.376], [10.515, 7.233, 4.712], [3.6, 1.901, 10.019], [6.576, 0.339, 3.563], [5.931, 2.665, 8.355], [8.961, 4.937, 4.281], [2.371, 1.559, 4.842], [10.602, 1.005, 4.858], [2.902, 6.958, 2.248], [2.004, 6.75, 9.934], [5.853, 8.158, 1.422], [8.871, 4.252, 7.152], [7.369, 4.976, 9.344], [2.012, 5.565, 4.696], [2.246, 8.59, 5.528], [6.807, 1.361, 0.012], [0.883, 3.158, 3.434], [0.647, 3.231, 6.046], [4.888, 1.518, 5.138], [5.351, 3.886, 0.438], [6.245, 4.512, 5.76], [8.337, 7.261, 0.926], [0.332, 9.426, 10.268], [9.028, 1.622, 8.102], [5.357, 9.125, 6.047], [4.334, 6.022, 6.949], [5.506, 10.11, 9.062], [4.909, 7.072, 9.564], [3.392, 3.037, 6.769]], "Si": [[7.524, 1.67, 3.632], [0.893, 2.245, 4.78], [3.543, 1.638, 5.985], [7.095, 7.289, 2.012]], "Zn": [[2.6, 2.915, 2.391], [5.265, 8.727, 10.352], [6.925, 9.398, 4.776], [8.484, 4.504, 2.501], [0.253, 5.01, 3.717], [0.602, 5.744, 8.943], [7.215, 0.096, 9.392], [8.64, 6.933, 4.855], [2.086, 8.727, 9.946], [3.96, 8.499, 1.963], [7.753, 3.176, 8.435], [2.198, 4.471, 6.417], [0.313, 10.651, 1.09], [9.402, 8.236, 10.197], [9.352, 0.55, 6.459], [1.78, 9.797, 7.037], [10.648, 7.715, 2.744], [0.291, 2.931, 0.429], [10.41, 3.014, 7.709], [4.98, 4.025, 7.337], [8.41, 1.935, 0.846], [5.569, 5.371, 9.948], [1.773, 5.962, 0.997], [8.712, 5.477, 10.692], [8.234, 6.055, 7.903]]}}, "structure_relaxed_by_dft": {"cubic_cell_side_angstrom": 10.648, "positions_angstrom": {"Ga": [[10.04, 0.091, 9.158], [1.223, 6.994, 5.568], [3.41, 6.622, 8.433], [2.616, 3.489, 9.721], [9.624, 10.376, 3.773], [4.771, 0.647, 3.485], [5.535, 3.967, 2.228], [5.732, 6.308, 5.856], [3.281, 0.704, 0.717], [3.896, 8.56, 4.851], [7.939, 3.894, 5.571], [5.388, 2.33, 10.034], [3.446, 5.806, 3.561], [4.471, 9.72, 7.54]], "O": [[8.81, 1.156, 2.758], [7.432, 7.793, 3.54], [10.041, 1.264, 10.635], [8.661, 9.816, 5.235], [9.548, 6.531, 9.232], [3.018, 8.627, 8.079], [3.303, 0.364, 6.818], [8.532, 9.656, 9.209], [2.006, 3.912, 0.801], [1.695, 1.234, 1.438], [3.987, 4.121, 3.158], [9.082, 3.709, 0.894], [0.072, 5.845, 1.888], [0.261, 0.117, 7.545], [6.915, 2.919, 2.899], [3.959, 9.651, 3.389], [4.712, 6.927, 4.348], [3.74, 4.686, 8.952], [3.524, 9.563, 0.346], [4.309, 1.607, 2.008], [6.671, 5.582, 2.197], [8.007, 2.075, 5.155], [0.823, 3.697, 9.067], [1.461, 6.111, 7.177], [10.362, 9.39, 2.48], [7.378, 6.993, 6.385], [10.391, 7.163, 4.53], [3.561, 1.848, 9.893], [6.59, 0.26, 3.588], [5.905, 2.626, 8.288], [8.881, 4.874, 4.275], [2.413, 1.685, 4.672], [10.636, 0.853, 4.832], [2.921, 6.863, 2.172], [2.006, 6.715, 9.827], [5.876, 8.111, 1.369], [8.826, 4.264, 7.162], [7.301, 5.021, 9.365], [1.954, 5.505, 4.62], [2.158, 8.564, 5.433], [6.773, 1.301, 10.642], [0.732, 3.101, 3.348], [0.597, 3.144, 5.994], [4.913, 1.546, 5.08], [5.291, 3.85, 0.448], [6.205, 4.493, 5.756], [8.388, 7.215, 1.091], [0.36, 9.353, 10.226], [8.809, 1.594, 8.103], [5.276, 9.046, 5.984], [4.236, 6.012, 6.852], [5.572, 10.122, 8.88], [4.911, 7.102, 9.472], [3.355, 3.051, 6.71]], "Si": [[7.518, 1.602, 3.671], [0.854, 2.2, 4.696], [3.536, 1.684, 5.876], [7.039, 7.214, 2.059]], "Zn": [[2.575, 2.829, 2.43], [5.417, 8.77, 10.214], [6.877, 9.275, 4.844], [8.366, 4.401, 2.514], [0.213, 4.976, 3.644], [0.576, 5.731, 8.859], [7.241, 0.393, 8.957], [8.57, 6.849, 4.886], [2.116, 8.688, 9.881], [3.98, 8.402, 1.885], [7.684, 3.283, 8.482], [2.114, 4.448, 6.364], [0.372, 10.572, 1.151], [9.292, 8.218, 10.192], [9.262, 0.586, 6.423], [1.698, 9.78, 6.918], [10.311, 7.546, 2.497], [0.271, 2.982, 0.516], [10.31, 2.951, 7.684], [4.932, 4.027, 7.32], [8.359, 1.807, 0.852], [5.488, 5.4, 9.981], [1.794, 5.883, 0.942], [8.728, 5.442, 0.042], [8.139, 6.088, 7.91]]}}, "run_times": ["r²SCAN response to a field in our DFT code, 4 runs (97 to 102 atoms): 25 to 28 s each on one H100."]}